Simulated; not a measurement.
{"formula": "Tl2CaBr4", "space_group": "Pbam", "property": "refractive index and optical absorption", "method": {"name": "r²SCAN+rVV10 by independent particles, moved to HSE06's gap, without excitons, local fields, phonons or spin–orbit coupling", "program": "dft", "known_error": "In our tests on 54 crystals with direct gaps over 1.2 eV, it missed the refractive index measured below the gap by 3% on average, while Abbe numbers were about a quarter too high, and absorption near the edge was often only half the measured."}, "notes": ["If p, d or f levels of Tl form a band edge, spin–orbit coupling mixes them, which can shrink the spread between polarisations.", "The onsets share the error of HSE06's gap. In our tests on ten halides of Tl or Pb, HSE06 without spin–orbit coupling missed the measured gap by 0.3 eV on average, either way.", "In our tests on five halides of Tl or Pb, HSE06's gap with the coupling was 0.4 to 1.0 eV narrower than the measured one.", "Coordinates of k are in the reciprocal axes of the conventional cell.", "The remaining notes are on the crystal's structure and ground state.", "Without spin–orbit coupling, the gap in r²SCAN+rVV10 of a halide of Tl or Pb is typically about 10% too narrow.", "With spin–orbit coupling a gap in r²SCAN+rVV10 is usually too narrow, so it needn't be nearer the real one than the gap without."], "caution": "Some of these results are doubtful; see the notes after them.", "structure": {"cell": {"a": 8.436, "b": 12.853, "c": 4.384}, "sites": [["Tl", "4g", 0.0841, 0.3235, 0], ["Ca", "2b", 0, 0, 0.5], ["Br", "4g", 0.2108, 0.0603, 0], ["Br", "4h", 0.1342, 0.7966, 0.5]], "relaxed_in": "r²SCAN+rVV10", "starting_structure": "a guess, made by putting other elements into another crystal's structure, and relaxing or resizing it with learned potentials"}, "values": {"refractive_index_at_long_wavelengths": 2.01, "electronic_permittivity": 4.05, "refractive_index_at_589_nm": 2.09, "refractive_index_at_589_nm_by_polarisation": {"along a": 2.14, "along b": 2.04, "along c": 2.09}, "birefringence_at_long_wavelengths": 0.082, "birefringence_at_589_nm": 0.096, "abbe_number": 19, "onset_of_direct_absorption_at_1_per_μm_eV": 3.77, "onset_above_band_gap_eV": 0.05, "onset_of_direct_absorption_at_10_per_μm_eV": 4.56, "direct_absorption_at_589_nm_per_μm": 0, "efficiency_of_an_ideal_solar_cell_0.5_μm_thick_by_direct_absorption_percent": 0.3}, "ground_state": {"method": "r²SCAN+rVV10", "program": "dft", "energy_above_hull_meV_per_atom": 14, "magnetic_order": "none"}, "notes_on_the_results": {"notes": ["Every transition is moved up by 0.50 eV, which makes the least direct gap 3.72 eV, as in HSE06. That is also its band gap.", "The transition across r²SCAN+rVV10's least direct gap, at the zone-boundary point k = (0, 0, 0.5), is allowed: its Kane energy 2|p|²/m is 1.67 eV, as a mean over polarisations (0.00 along a, 0.00 along b and 5.0 along c).", "Some polarisation reaches 1 per μm at 3.73 eV, and at 4.41 eV all of them do, a spread of 0.69 eV. By axis, it is first reached at 4.14 eV along a, 4.41 eV along b and 3.73 eV along c.", "Up to 11 eV, the mean ε₂, smoothed by 0.1 eV, has peaks of 8.1 at 6.1 eV and 3.4 at 8.9 eV.", "Spin–orbit coupling, which is left out, narrows the least direct gap by 0.27 eV, and may move the onsets by as much."]}, "run_times": {"this_property": ["HSE06 single point with band energies (14 atoms, 18 k-points, bands at 6 k-points): 14 s on 16 vCPUs (AMD EPYC).", "r²SCAN+rVV10 single point with independent-particle optics (14 atoms, 40 k-points, 20-point k-mesh for the optics, 156 bands, k·p interpolation between the k-points): 2.0 min on 4 vCPUs (AMD EPYC).", "r²SCAN+rVV10 single point with independent-particle optics (14 atoms, 40 k-points, 1 k-point for the optics, 44 empty bands): 36 s on 4 vCPUs (AMD EPYC).", "Together these used 14 vCPU-minutes."]}}